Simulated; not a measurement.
{"formula": "Ba2La2O5", "space_group": "Pnma", "property": "refractive index and optical absorption", "method": {"name": "r²SCAN by independent particles, moved to HSE06's gap, without excitons, local fields, phonons or spin–orbit coupling", "program": "dft", "known_error": "In our tests on 54 crystals with direct gaps over 1.2 eV, it missed the refractive index measured below the gap by 3% on average, while Abbe numbers were about a quarter too high, and absorption near the edge was often only half the measured."}, "notes": ["r²SCAN misplaces the f levels of La, so the transitions from or to them are unreliable.", "The onsets share the error of HSE06's gap. In our tests on 150 semiconductors to which it gave 1 to 4 eV, HSE06 missed the measured gap by 0.3 eV on average, and was up to about 1 eV too narrow in ionic ones.", "The remaining notes are on the crystal's structure and ground state.", "The gap in r²SCAN is typically 20 to 30% too narrow, by our tests."], "caution": "Some of these results are doubtful; see the notes after them.", "values": {"refractive_index_at_long_wavelengths": 1.91, "electronic_permittivity": 3.66, "refractive_index_at_589_nm": 1.95, "refractive_index_at_589_nm_by_polarisation": {"along a": 1.95, "along b": 1.95, "along c": 1.96}, "birefringence_at_long_wavelengths": 0.011, "birefringence_at_589_nm": 0.012, "abbe_number": 33, "onset_of_direct_absorption_at_1_per_μm_eV": 4.72, "onset_above_band_gap_eV": 0.8, "onset_of_direct_absorption_at_10_per_μm_eV": 5.38, "direct_absorption_at_589_nm_per_μm": 0, "efficiency_of_an_ideal_solar_cell_0.5_μm_thick_by_direct_absorption_percent": 0.0}, "structure": {"cell": {"a": 6.579, "b": 17.229, "c": 6.58}, "sites": [["Ba", "8d", 0.0437, 0.1115, 0.4847], ["La", "4a", 0, 0, 0], ["La", "4c", 0.0596, 0.25, 0.9545], ["O", "4c", 0.4094, 0.25, 0.8643], ["O", "8d", 0.0501, 0.6396, 0.8991], ["O", "8d", 0.2044, 0.5255, 0.2956]], "relaxed_in": "r²SCAN", "starting_structure": "a calculated one from the Alexandria database"}, "ground_state": {"method": "r²SCAN", "program": "dft", "energy_above_hull_meV_per_atom": 70, "magnetic_order": "none"}, "notes_on_the_results": {"notes": ["Every transition is moved up by 0.98 eV, which makes the least direct gap 3.93 eV, as in HSE06. That is also its band gap, to within 0.02 eV.", "The transition across r²SCAN's least direct gap, at Γ, is weak: its Kane energy 2|p|²/m is 0.04 eV, as a mean over polarisations (0.04 along a, 0.00 along b and 0.07 along c). That is summed over the 4 transitions within about 0.03 eV of the lowest. The first transition at that point whose mean Kane energy is 1 eV or more lies 2.19 eV higher.", "Direct absorption that is under 1 per μm, but can still matter in a thick piece, begins at the least direct gap of 3.93 eV.", "The polarisations' onsets lie close together: their spread, from where one reaches 1 per μm to where all do, is 0.05 eV.", "Up to 11 eV, the mean ε₂, smoothed, has a peak of 5.6 at 7.6 eV.", "Spin–orbit coupling, which is left out, narrows the band gap by 0.10 eV, and may move the onsets by as much.", "The remaining notes are on the crystal's structure and ground state.", "Another structure of this formula, one built by analogy in space group Pbam, lies 12 meV per atom below the crystal."]}, "run_times": {"this_property": ["HSE06 single point with band energies (36 atoms, 18 k-points, bands at 6 k-points): 82 s on 32 vCPUs (Intel Xeon).", "r²SCAN single point with independent-particle optics, 2 runs (36 atoms, 36 k-points): 27 s (1 k-point for the optics, 202 empty bands) and 17 min (278 empty bands) on 16 vCPUs (AMD EPYC).", "Together these used 5.3 vCPU-hours."]}}